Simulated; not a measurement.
{"formula": "Ta4W3Mn", "space_group": "P4/mmm", "property": "orbital make-up of the electronic states", "method": {"name": "r²SCAN, with Löwdin's projections of the states", "program": "our DFT code", "known_error": "In our tests on 61 crystals, our DFT code and VASP agreed within 0.05 eV on a centre and 1 point on a share nine times in ten, but another choice of orbitals often changes a share by 10 to 60% of itself, and typically moves a centre by 0.1 eV, or by 0.3 for an early metal's d and 0.7 for a metal's p."}, "notes": ["Our DFT code projects the states on free atoms' orbitals, made orthogonal by Löwdin's method, and our own script averages over energy, so counts and shares are approximate.", "A shell's centre is the mean energy of the middle 80% of its filled states, over all its element's atoms, and its marks are the means around their 10% and 90% points. Its count includes its share of the bonds, so a formally empty shell has one too.", "Energies are from the Fermi level, and states are counted down to −12 eV, or −17 for Ta 5d and W 5d. A shell may have gaps between its marks, so its centre is a mean and needn't be a level. Weight in a distant band can pull a mark far out, and the centre too.", "Densities of states are of both spins, and are converged to about 5%, except beside narrow peaks and in dips. Those at the Fermi level are averaged over about 0.1 eV, so beside a steep edge they take in its tail.", "The rest of the states lies in shells that aren't named, such as most elements' outer s, or in no orbital, as between the atoms. Most metals' empty p shells aren't projected on, so their neighbours' counts and shares take in part of that weight.", "These states are calculated without spin–orbit coupling, which would split Ta 5d and W 5d."], "values": {"filled_shells": {"Ta 5d": {"electrons_per_atom": 4.0, "centre_eV": -2.28, "lower_mark_eV": -4.4, "upper_mark_eV": -0.6}, "W 5d": {"electrons_per_atom": 5.0, "centre_eV": -2.13, "lower_mark_eV": -4.3, "upper_mark_eV": -0.5}, "Mn 3d": {"electrons_per_atom": 5.9, "centre_eV": -1.59, "lower_mark_eV": -3.3, "upper_mark_eV": -0.6}}, "states_at_the_fermi_level_per_eV_per_atom": 0.51, "mean_states_per_eV_per_atom_in_ranges_from_the_fermi_level": {"−1.5 to 0 eV": 1.28, "−0.3 to 0 eV": 0.69, "0 to 0.3 eV": 0.46, "0 to 1.5 eV": 0.53}, "shares_at_the_fermi_level_percent": {"W 5d": 40, "Ta 5d": 31, "Mn 3d": 10, "the rest": 19}, "states_at_the_fermi_level_per_eV_per_atom_of_its_element": {"Ta 5d": 0.31, "W 5d": 0.55, "Mn 3d": 0.42}}, "structure": {"cell": {"a": 3.183, "c": 12.789}, "sites": [["Ta", "2g", 0, 0, 0.1282], ["Ta", "2g", 0, 0, 0.383], ["W", "1c", 0.5, 0.5, 0], ["W", "2h", 0.5, 0.5, 0.255], ["Mn", "1d", 0.5, 0.5, 0.5]], "relaxed_in": "r²SCAN", "starting_structure": "a calculated one from the Alexandria database"}, "ground_state": {"method": "r²SCAN", "program": "our DFT code", "energy_above_hull_meV_per_atom": 37, "magnetic_order": "none"}, "notes_on_the_results": {"notes": ["Within 1.5 eV of the Fermi level the density of states, per eV and atom and averaged over about 0.1 eV, is highest (1.83) at −0.90 eV. It stays above half of that from −2.43 to −0.38 eV, which reaches beyond those 1.5 eV. Within 1.5 eV of the Fermi level it is lowest (0.33) at +0.50 eV."]}, "run_times": {"this_property": ["Our DFT code, r²SCAN single point with density of states (8 atoms, 363 k-points, 2,646-point k-mesh for the density of states): 15 s on 16 vCPUs (AMD EPYC)."]}}